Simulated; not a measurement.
{"formula": "Sc3CSb", "space_group": "Cmcm", "property": "optical response and colour of a metal", "method": {"name": "r²SCAN", "program": "dft", "known_error": "In our tests on 21 metals, its reflectance near 633 nm missed the measured one by 4 percentage points in the median, but by 19 to 28 in copper, TiN and AuAl₂, and in an earlier test by 38 in VN."}, "notes": ["The spectrum is that of independent particles, without local fields or spin–orbit coupling. The free electrons' damping isn't calculated, but taken as 0.1 eV. The transitions between bands are smeared by 0.1 eV, and their lifetimes, which would smooth peaks and dips, are left out.", "A reflectance is a flat surface's at normal incidence, and the colour is that of its mirror reflection in daylight. They and ε are means over polarisations. The film is free-standing and has that mean ε, and the sunlight is AM1.5G. The sphere is far smaller than the wavelength, and a value for a range is a mean over photon energy.", "The lowest plasmon is taken as the first energy at which ε₁ rises through zero with an ε₂ under 2, or under 5 if that zero is sharp. The strongest peak of energy loss can lie far higher. Over 8 eV ε₁ often grazes zero, so the plasmon can be many eV wide, and another zero could have counted. Its energy hasn't been tested against measurement."], "values": {"unscreened_plasma_energy_of_free_electrons_eV": 3.1, "least_unscreened_plasma_energy_over_polarisations_eV": 1.31, "polarisation_of_plasmon_and_onset": "along a", "lowest_plasmon_eV": 16.28, "interband_onset_eV": null, "reflectance_percent": {"450 nm": 42, "550 nm": 40, "633 nm": 39, "650 nm": 39}, "permittivity_at_633_nm": {"ε1": 8.1, "ε2": 10}, "interband_ε2": {"0.5 eV": 20, "0.75 eV": 19, "1 eV": 14, "1.25 eV": 11, "1.5 eV": 9.3, "2 eV": 11, "3 eV": 12, "5 eV": 9.4}, "colour_CIELAB": {"L*": 70, "a*": -1, "b*": -1, "C*": 2}, "sunlight_absorbed_by_an_opaque_piece_percent": 56, "daylight_through_a_10_nm_film_percent": 35, "width_of_hyperbolic_range_eV": 0.0, "absorption_of_a_small_sphere_in_water_um2_per_um3": {"400 to 700 nm": 14, "700 to 1350 nm": 7.5}, "mean_interband_ε2_from_800_to_2500_nm": 15}, "structure": {"cell": {"a": 3.512, "b": 11.98, "c": 9.037}, "sites": [["Sc", "4c", 0, 0.036, 0.25], ["Sc", "8f", 0, 0.38, 0.0402], ["C", "4a", 0, 0, 0], ["Sb", "4c", 0, 0.7484, 0.25]], "relaxed_in": "r²SCAN", "starting_structure": "a calculated one from the Open Quantum Materials Database"}, "ground_state": {"method": "r²SCAN", "program": "dft", "energy_above_hull_meV_per_atom": 35, "magnetic_order": "none"}, "notes_on_the_results": {"notes": ["The free electrons' plasma energy is 3.10 eV (4.6 along a, 2.5 along b and 1.3 along c). The plasmon is given for light polarised along a, where the crystal conducts best. That polarisation's ε₁ first rises through zero at 1.54 eV, but with an ε₂ of 9.4 that is too damped to count as a plasmon. The lowest zero that is sharp, or has little loss, is the plasmon at 16.28 eV.", "Up to 8 eV, the mean ε₂ of the transitions between bands has a local peak of 13 at 2.8 eV. For light polarised along a, the ε₂ of the transitions between bands is already over 1 at 0.3 eV, the lowest energy that is looked at, so no onset is given. A clear window, in which it stays under 1 just above the plasmon, is looked for only where the plasmon lies under 5 eV.", "At 633 nm, depending on the polarisation, it reflects 41% along a, 39% along b and 38% along c, a contrast of 3 points.", "Between 0.5 and 5 eV, a small sphere of it in water absorbs with its most prominent peak at 1.48 eV, where its cross-section for each volume is 10 μm² per μm³ and ε is −2.1 + 9.2i for the polarisation that absorbs most. By 5 eV that cross-section has risen further, to 51. The sphere's plasmon needs ε₁ near −3.5 and a small ε₂.", "From 0.50 eV to 1.54 eV, ε₁ is negative for one polarisation and positive for another, and that is the widest of several such stretches. But to count as hyperbolic it has to be larger in size than ε₂ in both, and no such range is 0.05 eV wide. Within that stretch it comes nearest at 1.08 eV, where ε is −15 + 16i along a, 4.1 + 12i along b and 10 + 11i along c.", "The remaining notes are on the crystal's structure and ground state.", "The crystal lies 35 meV per atom above another structure of this formula, one from OQMD in space group Pm-3m."]}, "run_times": {"this_property": ["r²SCAN single point with independent-particle optics (10 atoms, 320 k-points, 160-point k-mesh for the optics, 140 bands, k·p interpolation between the k-points): 3.0 min on 4 vCPUs (Intel Xeon)."]}}